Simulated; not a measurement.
{"formula": "La2Pd4InGa", "space_group": "P-3m1", "property": "Bader charges", "method": {"name": "r²SCAN, with Bader's analysis of the density", "program": "our DFT code", "known_error": "In our tests on over 100 crystals, our DFT code's and VASP's mean charges of an element differed by 0.01 e in the median, and by about 0.3 e at most, in perchlorates, where our DFT code's match a calculation with all the electrons."}, "notes": ["Sites are numbered by element in the order of the structure's list, and are given only where an element's atoms differ by 0.05 e or more.", "A Bader charge is not an oxidation state: in a salt it's usually smaller, and in an alloy it also counts how the atoms share the space.", "Our own script averages the atoms' charges, and gives any maximum of the density on a bond between two like atoms of a non-metal or metalloid to those atoms.", "Electrons between the atoms, as in an electride, count as an atom's unless the density has a maximum there."], "structure": {"cell": {"a": 4.558, "c": 9.497}, "sites": [["La", "2d", "1/3", "2/3", 0.2548], ["Pd", "2d", "1/3", "2/3", 0.568], ["Pd", "2d", "1/3", "2/3", 0.9226], ["In", "1a", 0, 0, 0], ["Ga", "1b", 0, 0, 0.5]], "relaxed_in": "r²SCAN", "starting_structure": "a calculated one from the Open Quantum Materials Database"}, "values": {"mean_charges_e": {"La": 1.55, "Pd": -0.88, "In": 0.28, "Ga": 0.12}, "charges_of_unlike_sites_e": {"Pd1": -0.84, "Pd2": -0.91}, "mean_basin_volumes_Å3": {"La": 21.9, "Pd": 22.0, "In": 20.7, "Ga": 18.5}}, "ground_state": {"method": "r²SCAN", "program": "our DFT code", "energy_above_hull_meV_per_atom": 29, "magnetic_order": "none"}, "run_times": {"this_property": ["Our DFT code, r²SCAN single point with Bader charges (8 atoms, 576 k-points): 23 s on 4 vCPUs (AMD EPYC)."]}}